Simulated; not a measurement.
{"formula": "MnGa4", "space_group": "Im-3m", "property": "sound speeds, the Debye temperature, and rough estimates of the thermal conductivity", "method": {"name": "Christoffel's equation for sound, starting from the crystal as relaxed in r²SCAN+rVV10", "program": "dft", "run_in": "r²SCAN+rVV10", "by_quantity": ["Debye temperature, longitudinal speed of sound, transverse speed of sound: r²SCAN+rVV10, from the elastic constants"], "in_general": "The elastic constants, from strained cells in the ground state's own method, give the speeds and the Debye temperature. Cahill's model gives the conductivity of a glass, and Slack's formula a rough one for the crystal, with no scattering calculated and the anharmonicity guessed from Poisson's ratio. In our test on 51 measured crystals, with r²SCAN's elastic constants, Slack's was typically off by a factor of 2.6, either way. The ground state's own program gives the stresses. Our own scripts fit the elastic constants to them, and apply the published formulas."}, "structure": {"cell": {"a": 5.548}, "sites": [["Mn", "2a", 0, 0, 0], ["Ga", "8c", 0.25, 0.25, 0.25]], "relaxed_in": "r²SCAN+rVV10", "starting_structure": "a calculated one from the Materials Project"}, "values": {"longitudinal_sound_speed_of_a_polycrystal_in_km/s": 5.34, "shear_sound_speed_of_a_polycrystal_in_km/s": 3.27, "Debye_mean_of_the_sound_speeds_in_km/s": 3.61, "highest_sound_speed_in_any_direction_in_km/s": 5.45, "lowest_sound_speed_in_any_direction_in_km/s": 3.09, "acoustic_impedance_of_a_polycrystal_in_MRayl": 34.7, "Debye_temperature_from_the_elastic_constants_in_K": 417, "least_lattice_thermal_conductivity_at_300_K_by_Cahill's_model_in_W/(m_K)": 0.89, "lattice_thermal_conductivity_at_300_K_by_Slack's_formula_in_W/(m_K)": null}, "notes_on_the_results": {"notes": ["Sound, from the elastic constants by the DFT code's r²SCAN+rVV10: in a polycrystal 5.34 km/s lengthwise and 3.27 in shear, from a bulk modulus of 92.7 GPa, a shear modulus of 69.5 GPa and a density of 6.49 g/cm³. Its acoustic impedance is 34.7 MRayl.", "The three waves' speeds in km/s are 5.19, 3.40 and 3.40 along a. Over all directions they range from 3.09 to 5.45.", "Debye temperature: 417 K, from a mean speed of 3.61 km/s, which is over the single crystal's directions and weights the slowest waves most.", "Cahill's model gives 0.89 W/(m K) at 300 K for the conductivity that its lattice would have as a glass, which is roughly the least that it could have.", "In r²SCAN+rVV10 it is a metal, whose electrons carry and scatter heat, so Slack's estimate is left out."]}, "run_times": {"this_calculation": ["r²SCAN+rVV10 relaxation in a fixed cell for the elastic constants, 3 runs (10 atoms, 12×12×12 k-mesh, spin-polarised, 1 step): 54 s to 5.6 min each on 16 vCPUs (Intel Xeon), summing to 8.8 min."]}}